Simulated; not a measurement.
{"formula": "CaSnSiO5", "space_group": "C2/c", "property": "the electronic and static permittivities, Born charges and optical vibrations at Γ", "method": {"name": "the dielectric response, starting from the crystal as relaxed in r²SCAN+D3", "program": "our DFT code", "run_in": "r²SCAN+D3", "as_run": ["Our DFT code calculated the response to a field and the vibrations at Γ by perturbation theory in r²SCAN+D3, for the relaxed crystal."], "by_quantity": ["birefringence: r²SCAN+D3, of the electrons alone, at long wavelengths; in size", "refractive index: r²SCAN+D3, of the electrons alone, at long wavelengths"], "in_general": "Perturbation theory gives the electronic permittivity and, except in most magnets, the Born charges. Where it can't take the ground state's functional, another stands in. Harmonic vibrations give the ions' part. Against measurements, r²SCAN's electronic permittivity was typically 5% off (HSE06's 2%), at worst 31% high or 66% low, and the top frequency 3%. Across 120 crystals, r²SCAN's static permittivity was typically 4% off below 20, and 21% above. Our DFT code gives the electrons' response and force constants. A repeat uses VASP. Our own scripts take slopes where runs give only forces or Berry phases, impose symmetry and sum rules, find the modes, and apply Gonze and Lee's formulas."}, "notes": ["Our DFT code calculated the response to a field and the vibrations at Γ by perturbation theory in r²SCAN+D3, for the relaxed crystal."], "caution": "Some of these results are doubtful; see the notes after them.", "structure": {"cell": {"a": 6.66, "b": 8.886, "c": 7.139, "beta": 113.35}, "sites": [["Ca", "4e", 0, 0.3377, 0.25], ["Sn", "4a", 0, 0, 0], ["Si", "4e", 0, 0.6815, 0.25], ["O", "4e", 0, 0.0884, 0.25], ["O", "8f", 0.1108, 0.2128, 0.6286], ["O", "8f", 0.1746, 0.4329, 0.9142]], "relaxed_in": "r²SCAN+D3", "starting_structure": "a measured one from the Crystallography Open Database"}, "values": {"electronic_permittivity": 3.21, "static_permittivity": 19.2, "refractive_index": 1.792, "birefringence": 0.048, "lowest_optical_vibration_at_Γ_in_cm⁻¹": 16, "highest_vibration_at_Γ_without_the_longitudinal_shift_in_cm⁻¹": 966, "highest_vibration_at_Γ_with_the_longitudinal_shift_in_cm⁻¹": 1011}, "notes_on_the_results": {"notes": ["Electronic permittivity ε∞, with the ions held: 3.30 along b, and from 3.13 to 3.20 in the plane of a and c, with a mean of 3.21. Well below the gap and above the vibrations, the mean gives a refractive index of 1.792, and the birefringence is 0.048.", "Born charges in e, as means over directions: Ca +2.47 (principal values +2.15, +2.47 and +2.79), Sn +4.11, Si +3.23 (principal values +2.97, +3.16 and +3.55), O1 −1.95 (principal values −2.54, −1.98 and −1.32), O2 −1.95 (principal values −2.68, −1.69 and −1.50), O3 −1.98 (principal values −2.84, −1.67 and −1.42).", "Static permittivity, with the ions free and the cell held: 8.49 along b, and from 9.96 to 39.1 in the plane of a and c, with a mean of 19.2. Of the 16.0 that the ions add to the mean, 10.4 comes from the vibration at 46 cm⁻¹ (kinetic energy 80% Ca and 14% Sn). The polar vibrations' mean frequency, weighted by what each adds and taken over inverse squares, is 57 cm⁻¹.", "Optical vibrations at Γ, without the longitudinal shift, run from 16 to 966 cm⁻¹, and number 45. The lowest one's kinetic energy is 81% Ca and 18% O, and the highest one's 68% O and 32% Si. With the field that a long polar wave brings, the highest frequency in any direction is 1011 cm⁻¹, and that vibration's kinetic energy is 57% O and 42% Si.", "The lowest frequency is too near zero to tell whether the crystal would distort, since for such a vibration a real one under 20 cm⁻¹ can't be told from an imaginary one."], "on_the_method": {"caveats": ["The lowest frequency is too near zero to tell whether the crystal would distort, since for such a vibration a real one under 20 cm⁻¹ can't be told from an imaginary one."]}}, "run_times": {"this_calculation": ["Our DFT code, r²SCAN+D3 DFPT Γ-point phonons, permittivity and Born charges with their ground state (16 atoms, 48 k-points, further k-points of its own for the field's response): 39 s on 16 vCPUs (Intel Xeon)."]}}